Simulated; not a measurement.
{"formula": "Ca2MgGa6", "space_group": "P-3m1", "property": "plasma frequency and Fermi velocity", "method": {"name": "r²SCAN", "program": "The DFT code and BoltzTraP2 26.3.1", "known_error": "In our tests on 28 metals, its plasma frequencies missed the measured ones by 13% in the median and were mostly too high, most of all in the magnets Fe and FeSn, at 1.7 and 2.6 times the measured."}, "notes": ["BoltzTraP2 interpolated the bands from 1024 irreducible k-points. The sums over the Fermi surface are at 300 K, without spin–orbit coupling. The plasma frequency is Drude's, unscreened. All electrons are taken to have one mean free path λ, which isn't calculated. Correlations that make electrons heavier are left out."], "structure": {"cell": {"a": 5.951, "c": 5.973}, "sites": [["Ca", "2d", "1/3", "2/3", 0.1442], ["Mg", "1a", 0, 0, 0], ["Ga", "6i", 0.182, 0.818, 0.6563]], "relaxed_in": "r²SCAN", "starting_structure": "a calculated one from the Alexandria database"}, "values": {"plasma_frequency_eV": 4.81, "rms_fermi_velocity_1e5_m_per_s": 7.19, "resistivity_times_mean_free_path_1e-16_ohm_m2": 16.2, "lowest_plasma_frequency_eV": 3.66, "highest_plasma_frequency_eV": 5.29, "resistivity_times_mean_free_path_along_best_axis_1e-16_ohm_m2": 13.9, "resistivity_times_mean_free_path_along_worst_axis_1e-16_ohm_m2": 23.9}, "ground_state": {"method": "r²SCAN", "program": "dft", "energy_above_hull_meV_per_atom": 70, "magnetic_order": "none"}, "notes_on_the_results": {"notes": ["The plasma frequency is 5.29 eV in the ab plane and 3.66 along c, with a root mean square of 4.81. On their own k-mesh, these sums have 0.35 states per eV and atom at the Fermi level.", "The resistivity times λ is 13.9 × 10⁻¹⁶ Ω m² in the ab plane and 23.9 along c, with a harmonic mean of 16.2."]}, "run_times": {"this_property": ["r²SCAN single point with band energies (9 atoms, 336 k-points, bands at 62 k-points): 15 s on 4 vCPUs (AMD EPYC).", "r²SCAN single point with band energies, 6 runs (9 atoms, 336 k-points): from 10 s (bands at 146 k-points) to 22 s (bands at 1,024 k-points) on 16 vCPUs (AMD EPYC), summing to 88 s.", "BoltzTraP2, band interpolation and Boltzmann transport, 4 runs (9 atoms): from 6 s (5 bands, 62 irreducible k-points) to 12 s (6 bands, 1,024 irreducible k-points) on 4 vCPUs (AMD EPYC), summing to 37 s.", "Together these used 27 vCPU-minutes."]}}